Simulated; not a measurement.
{"formula": "La2ScZn3Ga4", "space_group": "P-4m2", "property": "electric field gradients and quadrupole couplings", "method": {"name": "r²SCAN", "program": "dft", "known_error": "In our tests on 74 crystals, 83 quadrupole couplings of various elements lay typically 10% from the measured ones, and within 25% four times in five, though small ones can be far off."}, "notes": ["The gradients are for atoms at rest. Vzz is the tensor's principal value of largest size. A coupling is the size of eQVzz/h, for the isotope's tabulated quadrupole moment Q (Stone, IAEA, INDC(NDS)-0833, 2021). A site's number counts its element's sites in the structure's order."], "caution": "Some of these results are doubtful; see the notes after them.", "values": {"sites": {"La": {"Vzz_1e21_V_per_m2": -6.93, "asymmetry": 0.91, "isotope": "139La", "quadrupole_coupling_size_MHz": 34.5, "highest_NQR_line_MHz": 6.73}, "Sc": {"Vzz_1e21_V_per_m2": -1.8, "asymmetry": 0.0, "isotope": "45Sc", "quadrupole_coupling_size_MHz": 9.56, "highest_NQR_line_MHz": 2.05}, "Zn1": {"Vzz_1e21_V_per_m2": 1.61, "asymmetry": 0.0, "isotope": "67Zn", "quadrupole_coupling_size_MHz": 4.74, "highest_NQR_line_MHz": 1.42}, "Zn2": {"Vzz_1e21_V_per_m2": -0.22, "asymmetry": 0.12, "isotope": "67Zn", "quadrupole_coupling_size_MHz": 0.649, "highest_NQR_line_MHz": 0.194}, "Ga1": {"Vzz_1e21_V_per_m2": -7.41, "asymmetry": 0.0, "Vzz_axis": "along c", "isotope": "69Ga", "quadrupole_coupling_size_MHz": 30.6, "highest_NQR_line_MHz": 15.3}, "Ga2": {"Vzz_1e21_V_per_m2": -8.33, "asymmetry": 0.0, "Vzz_axis": "along c", "isotope": "69Ga", "quadrupole_coupling_size_MHz": 34.5, "highest_NQR_line_MHz": 17.2}, "Ga3": {"Vzz_1e21_V_per_m2": -7.9, "asymmetry": 0.39, "Vzz_axis": "at right angles to c", "isotope": "69Ga", "quadrupole_coupling_size_MHz": 32.6, "highest_NQR_line_MHz": 16.7}}}, "structure": {"cell": {"a": 4.335, "c": 11}, "sites": [["La", "2g", 0, 0.5, 0.2625], ["Sc", "1a", 0, 0, 0], ["Zn", "1b", 0.5, 0.5, 0], ["Zn", "2g", 0, 0.5, 0.6275], ["Ga", "1c", 0.5, 0.5, 0.5], ["Ga", "1d", 0, 0, 0.5], ["Ga", "2g", 0, 0.5, 0.8529]], "relaxed_in": "r²SCAN", "starting_structure": "a calculated one from the Alexandria database"}, "ground_state": {"method": "r²SCAN", "program": "dft", "energy_above_hull_meV_per_atom": 75, "magnetic_order": "none"}, "notes_on_the_results": {"notes": ["By Löwdin's projections, Ga1's p orbital along the axis of Vzz holds 1.03 electrons, and the two across it 0.79 each on average; Ga2's p orbital along the axis of Vzz holds 1.03 electrons, and the two across it 0.78 each on average; Ga3's p orbital along the axis of Vzz holds 1.05 electrons, and the two across it 0.99 each on average. These counts move charge from anions to cations, so they compare only between sites with like neighbours, and to about 0.03 electron. In our tests such counts followed large changes of a gradient, but not always those of about 10%.", "At La, Sc, Zn1 and Zn2, a coarser mesh of k-points may change the gradient by up to a quarter, or by 0.04 × 10²¹ V/m² where it is small.", "Where the asymmetry is near 1, Vzz's sign and axis say little."]}, "run_times": {"this_property": ["r²SCAN single point with electric field gradients, 2 runs (10 atoms): 22 s (968 k-points) and 32 s (1,960 k-points) on 16 vCPUs (AMD EPYC).", "r²SCAN single point (10 atoms, 432 k-points): 42 s on 4 vCPUs (AMD EPYC).", "Together these used 17 vCPU-minutes."]}}